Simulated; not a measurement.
{"property": "hyperfine couplings of a paramagnetic defect, as ESR and ENDOR would see them", "host": "polar orthorhombic HfO₂", "formula": "HfO2", "defect": "Y on a site of Hf", "symbol": "Y_Hf", "charge": 0, "spin_S": "1/2", "method": "Every coupling is calculated by DFT, and not measured, in the plane-wave PAW program VASP 6.6.1 (a patched build), with the tensors as in Szász, Hornos, Marsman and Gali (Phys. Rev. B 88, 075202). Each is under its method's name: the screened hybrid HSE06; DD-PBE0, an unscreened hybrid with a share of 1/ε∞ = 0.212 of exact exchange (with ε∞ from r²SCAN in our DFT code); the meta-GGA r²SCAN; or the GGA PBEsol. With less exact exchange a trapped carrier tends to spread further. The cell has 144 sites, on r²SCAN's lattice from our DFT code, with the Γ point alone, a cutoff of 400 eV and the PAW files Hf_sv, O and Y_sv. The starting structure and the spin came from an earlier search over sites, shapes and spins, in r²SCAN and HSE06 in our DFT code. HSE06 relaxed it at that spin, aiming at forces under 0.05 eV/Å. Each method was then made self-consistent at that one structure and spin, from HSE06's orbitals. The contact term includes VASP's perturbative term for the core's polarisation at O, which VASP finds with a GGA's potential in every method. It leaves out the frozen core's polarisation at Hf and Y. No quadrupole coupling is given for Hf, as the field gradient there depends too much on the PAW file or on spin–orbit coupling. The calculation is scalar-relativistic, with no spin–orbit coupling, and so has no g shift and no orbital term. It has no vibrations either. Nuclear spins, moments and abundances are from EasySpin's table, after Stone (IAEA INDC(NDS)-0658 and 0650).", "lab_check": "For nuclei other than transition-metal guests' own, the method passed its check against 73 measured couplings of 45 centres: HSE06's median error in a coupling's size was 7%, with 65 within 30%. DD-PBE0's was 7%, r²SCAN's 10% and PBEsol's 19%. HSE06's median error in 16 measured quadrupole couplings' sizes was 8%, and 58 of 71 centres had the point group of their source's model. Signs weren't checked, and many of the measured values were read from abstracts or from others' tables. Another 8 measured centres have no finished calculation.", "known_error": "In tests in HSE06 on a few centres, the largest coupling of the atom with the most spin changed by up to 7% in a cell twice as large (5 centres, in SiC, AlN, Si₃N₄ and HfO₂), by up to 3% with a higher cutoff and finer grids (9 centres), and by under 1% when relaxed further (10). In the first two of those tests, weaker couplings changed by up to 11% and 6%. All of those were at the Γ point. For five more centres in smaller cells of InGaZnO₄, In₂O₃ and ZnO, three of them at a mean-value point, the higher cutoff and finer grids changed none by over 4%. In narrower gaps the spin reaches further, and the errors are larger: for Se⁺ in Si, in PBEsol, 512 sites on a mesh changed the nearest Si's coupling by about 20%, and a weaker one by over a factor of two. Each PAW file was tested on a few small radicals or free ions, against all-electron X2C in PySCF in the same functional, with the coupling's operator by our own code. Each isotope below has VASP's error in a for the worst test with s-like spin, and for the worst with pure p or d spin, whose a comes from polarisation alone, where there was such a test. Those errors are percentages of the all-electron HSE06 value, and a positive one lies on the side away from zero. With p or d spin, much of r²SCAN's and PBEsol's difference from HSE06 in a is this error in the core's treatment, so b and the atoms' spins compare the functionals more fairly. The field gradients weren't tested in that way. Quadrupole couplings of B, Zn, Ga, Ge and In may be somewhat off. Searching 61 defects again, with three times the random moves, found a lower state at 7 of their 183 stable charges (4%).", "definitions": "Couplings are for H = S·A·I, with the state's whole spin S, and include the sign of the isotope's magnetic moment. The isotropic part a is the contact term. The axial part b is half of the dipolar principal value of largest size, so an axial tensor has a + 2b along its axis and a − b across it. At g = 2, 28.0 MHz splits a line by 1 mT. Vzz is the electric field gradient's principal value of largest size, and η is |Vxx − Vyy|/|Vzz|. In the methods other than HSE06, b and Vzz are from the principal values whose axes lie nearest to HSE06's. An atom's spin is the net spin, in electrons, of all the space that is nearer to it than to any other atom, so a vacancy's is shared among its neighbours. The parts by angular momentum are those within its PAW sphere, which misses much of a diffuse orbital and can take in some of a neighbour's. Places are in Å from the defect's middle. They and the axes are in the Cartesian frame of the primitive cell below. A small v is a vacancy.", "notes": ["The search met a lower state, at this charge or another, in which the host had rearranged further or another defect had formed. That state wasn't taken as a start.", "The atom with the most spin lies 4.7 Å from the defect, so the defect's images in the next cells may have helped to set its place.", "In the search for starts this host's cell held electrons even around isovalent Zr, so a weakly held electron may be partly the host's own."], "structure_in_HSE06": {"in_words": "One Y lies on a 7-fold site of Hf, with 7 O at 2.15 to 2.43 Å.", "atoms_as_element_x_y_z_spin": ["Y 0.00 0.00 0.00 0.00", "O 0.85 1.81 -0.79 0.01", "O 1.43 -1.06 1.29 0.00", "O -0.61 1.03 1.92 0.00", "O -1.17 -1.41 -1.34 0.00", "O -1.30 -1.41 1.29 0.00", "O 1.61 -1.06 -1.33 0.00", "O -2.04 1.06 -0.80 0.37", "O -4.31 1.62 -0.74 0.58"]}, "spin_on_all_atoms_by_element": {"HSE06": {"Hf": -0.04, "O": 1.04, "Y": 0.0}, "DD-PBE0": {"Hf": -0.04, "O": 1.04, "Y": 0.0}, "r²SCAN": {"Hf": -0.04, "O": 1.04, "Y": 0.0}, "PBEsol": {"Hf": -0.03, "O": 1.03, "Y": 0.0}}, "isotopes": {"⁸⁹Y": {"I": "1/2", "γ/2π_MHz/T": -2.095, "natural_abundance_percent": 100.0, "tests_on_radicals": {"with pure d spin": "none", "with s-like spin": {"all_electron_a_in_HSE06_MHz": -782, "VASP's_error_percent": {"HSE06": 3, "r²SCAN": 4, "PBEsol": 3}}, "VASP's_error_in_b_in_HSE06_percent": 8}}, "¹⁷O": {"I": "5/2", "γ/2π_MHz/T": -5.774, "Q_barn": -0.0256, "natural_abundance_percent": 0.038, "tests_on_radicals": {"with s-like spin": {"all_electron_a_in_HSE06_MHz": -275, "VASP's_error_percent": {"HSE06": 3, "r²SCAN": 15, "PBEsol": 6}}, "with pure p spin": {"all_electron_a_in_HSE06_MHz": -58.8, "VASP's_error_percent": {"HSE06": 5, "r²SCAN": 69, "PBEsol": 19}}, "VASP's_error_in_b_in_HSE06_percent": 2}}, "¹⁷⁷Hf": {"I": "7/2", "γ/2π_MHz/T": 1.728, "Q_barn": 3.37, "natural_abundance_percent": 18.6, "tests_on_radicals": {"with pure d spin": "none", "with s-like spin": {"all_electron_a_in_HSE06_MHz": 511, "VASP's_error_percent": {"HSE06": 10, "r²SCAN": 10, "PBEsol": 12}}, "VASP's_error_in_b_in_HSE06_percent": -7}}}, "about_the_shells": "No symmetry was imposed on the runs. The approximate point group has those of the crystal's operations that keep the nearby atoms within 0.07 Å (0.2 Å in a flexible network, if its bonds match), and the main spins and their couplings within 15%, in HSE06 or on a mesh if one was run. Spins and tensors are averaged over it, since the supercell and its k-point often have less symmetry than the defect. Where they split like nuclei by more than that, the group found is too low. A shell is the nuclei of one element that lie about as far from the defect's middle and whose principal values match within about 5% of the largest, by symmetry or by chance. Its values are their mean, and its place, neighbours and axis are those of one of them. Only the defect's own atoms, those with the most spin and the most strongly coupled are given, and none that lies nearly as close to the defect's image in the next cell. The values are for one frozen structure, whose spin can be gathered on fewer atoms than ESR finds. A real centre that hops or tunnels between like distortions shows their average, and one on another of the host's sites may differ.", "approximate_point_group": "C1", "shells": [{"nucleus": "⁸⁹Y", "count": 1, "role": "the defect's own", "place_Å": "0.00 0.00 0.00", "from_the_nearest_atom_with_the_most_spin_Å": 4.67, "neighbours": "7 O at 2.15 to 2.43 Å", "spin_on_each_atom": {"HSE06": 0.004, "DD-PBE0": 0.004, "r²SCAN": 0.003, "PBEsol": 0.004}, "spin_in_its_sphere_in_HSE06": {"p": 0.006, "d": 0.001, "f": 0.002}, "isotropic_a_MHz": {"HSE06": -2.65, "DD-PBE0": -2.57, "r²SCAN": -2.27, "PBEsol": -1.16}, "axial_b_MHz": {"HSE06": -1.65, "DD-PBE0": -1.67, "r²SCAN": -1.77, "PBEsol": -1.67}, "principal_values_in_HSE06_MHz": [-5.95, -1.02, -0.98], "axis_of_b_in_HSE06": "0.79 -0.44 0.42"}, {"nucleus": "¹⁷O", "count": 1, "role": "the one with the most spin in HSE06", "place_Å": "-4.31 1.62 -0.74", "neighbours": "3 Hf at 2.13 to 2.25 Å and 1 O at 2.34 Å", "spin_on_each_atom": {"HSE06": 0.577, "DD-PBE0": 0.563, "r²SCAN": 0.514, "PBEsol": 0.436}, "spin_in_its_sphere_in_HSE06": {"s": 0.011, "p": 0.488}, "isotropic_a_MHz": {"HSE06": -53.6, "DD-PBE0": -49.3, "r²SCAN": -76.2, "PBEsol": -27.6}, "core's_part_of_a_in_HSE06_MHz": 78.6, "axial_b_MHz": {"HSE06": -91.5, "DD-PBE0": -89.3, "r²SCAN": -81.6, "PBEsol": -67.1}, "principal_values_in_HSE06_MHz": [-237, 38.5, 37.2], "axis_of_b_in_HSE06": "0.86 -0.46 -0.23", "quadrupole_coupling_eQVzz/h_MHz": {"HSE06": -9.09, "DD-PBE0": -8.8, "r²SCAN": -7.69, "PBEsol": -5.95}, "η_in_HSE06": 0.07}, {"nucleus": "¹⁷O", "count": 1, "place_Å": "-2.04 1.06 -0.80", "from_the_nearest_atom_with_the_most_spin_Å": 2.34, "neighbours": "2 Hf at 2.02 to 2.13 Å and 1 Y at 2.43 Å", "spin_on_each_atom": {"HSE06": 0.367, "DD-PBE0": 0.368, "r²SCAN": 0.356, "PBEsol": 0.326}, "spin_in_its_sphere_in_HSE06": {"s": 0.008, "p": 0.314}, "isotropic_a_MHz": {"HSE06": -41.9, "DD-PBE0": -38.4, "r²SCAN": -55.7, "PBEsol": -23.7}, "core's_part_of_a_in_HSE06_MHz": 50.7, "axial_b_MHz": {"HSE06": -59.1, "DD-PBE0": -59.1, "r²SCAN": -56.7, "PBEsol": -49.9}, "principal_values_in_HSE06_MHz": [-160, 17.8, 16.6], "axis_of_b_in_HSE06": "1.00 0.03 -0.06", "quadrupole_coupling_eQVzz/h_MHz": {"HSE06": -6.08, "DD-PBE0": -6.08, "r²SCAN": -5.62, "PBEsol": -4.89}, "η_in_HSE06": 0.49}, {"nucleus": "¹⁷⁷Hf", "count": 1, "place_Å": "-2.63 2.80 0.03", "from_the_nearest_atom_with_the_most_spin_Å": 2.2, "neighbours": "7 O at 2.02 to 2.22 Å", "spin_on_each_atom": {"HSE06": -0.019, "DD-PBE0": -0.018, "r²SCAN": -0.016, "PBEsol": -0.011}, "spin_in_its_sphere_in_HSE06": {"s": -0.001, "p": -0.001, "d": -0.018}, "isotropic_a_MHz": {"HSE06": -22.5, "DD-PBE0": -21.6, "r²SCAN": -20.7, "PBEsol": -16.3}, "axial_b_MHz": {"HSE06": -0.78, "DD-PBE0": -0.73, "r²SCAN": -0.63, "PBEsol": -0.36}, "principal_values_in_HSE06_MHz": [-24.1, -22.5, -21.1]}, {"nucleus": "¹⁷O", "count": 1, "place_Å": "-6.95 1.00 -0.75", "from_the_nearest_atom_with_the_most_spin_Å": 2.71, "neighbours": "3 Hf at 2.05 to 2.15 Å", "spin_on_each_atom": {"HSE06": 0.036, "DD-PBE0": 0.038, "r²SCAN": 0.054, "PBEsol": 0.066}, "spin_in_its_sphere_in_HSE06": {"s": 0.001, "p": 0.033}, "isotropic_a_MHz": {"HSE06": -5.46, "DD-PBE0": -5.14, "r²SCAN": -8.41, "PBEsol": -4.08}, "core's_part_of_a_in_HSE06_MHz": 5.38, "axial_b_MHz": {"HSE06": -6.5, "DD-PBE0": -6.86, "r²SCAN": -9.15, "PBEsol": -10.4}, "principal_values_in_HSE06_MHz": [-18.5, 1.14, 0.93], "axis_of_b_in_HSE06": "0.88 0.45 -0.13", "quadrupole_coupling_eQVzz/h_MHz": {"HSE06": 1.13, "DD-PBE0": 1.06, "r²SCAN": 0.9, "PBEsol": 0.85}, "η_in_HSE06": 0.62}, {"nucleus": "¹⁷⁷Hf", "count": 1, "place_Å": "-5.30 -0.11 0.00", "from_the_nearest_atom_with_the_most_spin_Å": 2.13, "neighbours": "7 O at 2.09 to 2.21 Å", "spin_on_each_atom": {"HSE06": -0.008, "DD-PBE0": -0.008, "r²SCAN": -0.009, "PBEsol": -0.006}, "spin_in_its_sphere_in_HSE06": {"p": -0.001, "d": -0.008}, "isotropic_a_MHz": {"HSE06": -16.4, "DD-PBE0": -15.8, "r²SCAN": -16.2, "PBEsol": -13.0}, "axial_b_MHz": {"HSE06": -0.54, "DD-PBE0": -0.51, "r²SCAN": -0.48, "PBEsol": -0.37}, "principal_values_in_HSE06_MHz": [-17.5, -16.0, -15.7], "axis_of_b_in_HSE06": "0.58 0.72 -0.38"}, {"nucleus": "¹⁷⁷Hf", "count": 1, "place_Å": "-4.93 2.71 -2.62", "from_the_nearest_atom_with_the_most_spin_Å": 2.25, "neighbours": "7 O at 2.03 to 2.25 Å", "spin_on_each_atom": {"HSE06": -0.005, "DD-PBE0": -0.004, "r²SCAN": -0.005, "PBEsol": -0.004}, "spin_in_its_sphere_in_HSE06": {"d": -0.005}, "isotropic_a_MHz": {"HSE06": -9.04, "DD-PBE0": -8.67, "r²SCAN": -9.2, "PBEsol": -7.34}, "axial_b_MHz": {"HSE06": 0.3, "DD-PBE0": 0.33, "r²SCAN": 0.33, "PBEsol": 0.43}, "principal_values_in_HSE06_MHz": [-9.58, -9.12, -8.43], "axis_of_b_in_HSE06": "0.06 -0.63 0.77"}, {"nucleus": "¹⁷⁷Hf", "count": 1, "place_Å": "-2.35 -0.04 -2.60", "from_the_nearest_atom_with_the_most_spin_Å": 3.18, "neighbours": "7 O at 2.05 to 2.20 Å", "spin_on_each_atom": {"HSE06": -0.006, "DD-PBE0": -0.006, "r²SCAN": -0.006, "PBEsol": -0.004}, "spin_in_its_sphere_in_HSE06": {"d": -0.006}, "isotropic_a_MHz": {"HSE06": -7.22, "DD-PBE0": -7.0, "r²SCAN": -7.48, "PBEsol": -6.55}, "axial_b_MHz": {"HSE06": -0.25, "DD-PBE0": -0.25, "r²SCAN": -0.23, "PBEsol": -0.18}, "principal_values_in_HSE06_MHz": [-7.73, -7.17, -6.78], "axis_of_b_in_HSE06": "0.74 0.49 0.45"}], "agreement_between_methods": {"about": "Each is against HSE06. The overlap is 1 − Σ|s − s′|/Σ(|s| + |s′|) over all atoms, and is 1 where their spins are the same. The counts and the mean are over the shells above that have a principal value of 5 MHz or more in HSE06, and the mean is of the changes' sizes, in the principal value whose axis lies nearest to that of HSE06's largest. DD-PBE0 has nearly HSE06's share of exact exchange in this host, so their agreement is little test.", "DD-PBE0": {"overlap_of_the_atoms'_spins": 0.99, "shells_with_the_same_sign_of_a": "8 of 8", "same_strongest_shell": true, "mean_change_in_the_largest_principal_value_percent": 3}, "r²SCAN": {"overlap_of_the_atoms'_spins": 0.93, "shells_with_the_same_sign_of_a": "8 of 8", "same_strongest_shell": true, "mean_change_in_the_largest_principal_value_percent": 9}, "PBEsol": {"overlap_of_the_atoms'_spins": 0.83, "shells_with_the_same_sign_of_a": "8 of 8", "same_strongest_shell": true, "mean_change_in_the_largest_principal_value_percent": 24}}, "host_crystal": {"space_group": "Pca2_1", "primitive_cell_Å": ["0.0000 5.0301 0.0000", "0.0000 0.0000 5.0588", "5.2461 0.0000 0.0000"], "supercell_matrix": [[-2, 1, -1], [1, -2, -1], [-1, -2, 1]], "nearest_image_Å": 12.4}, "run_times": ["a rough start in PBEsol or PBEsol+U, an HSE06 relaxation, and the couplings in HSE06 and then in the three other methods, in VASP (144 atoms): 10,497 s on 16 vCPUs (AMD EPYC)."]}